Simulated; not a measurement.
{"formula": "SnV2WO8", "space_group": "Cmmm", "property": "refractive index and optical absorption", "method": {"name": "r²SCAN+U by independent particles, moved to HSE06's gap, without excitons, local fields, phonons or spin–orbit coupling", "program": "dft", "known_error": "We have no test on magnets, and in our tests on 54 other crystals with direct gaps over 1.2 eV, it missed the refractive index measured below the gap by 3% on average."}, "notes": ["HSE06 can hold up moments and open a false gap in a compound that is really a metal, as many with one d electron or a mixed valence are.", "The onsets share the error of HSE06's gap. In our tests on seven magnetic oxides of Ti or V, HSE06's gap was 0.9 to 2.2 eV wider than the measured one.", "The remaining notes are on the crystal's structure and ground state.", "In our tests on oxides, the gap in r²SCAN with a U missed measured ones by 0.5 eV on average, and was about as often too wide as too narrow.", "r²SCAN+U can choose the wrong magnetic order, or give one to a crystal that really has none."], "caution": "Some of these results are doubtful; see the notes after them.", "values": {"refractive_index_at_long_wavelengths": 2.44, "electronic_permittivity": 5.97, "refractive_index_at_589_nm": 2.75, "refractive_index_at_589_nm_by_polarisation": {"along a": 3.06, "along b": 2.41, "along c": 2.75}, "birefringence_at_long_wavelengths": 0.244, "birefringence_at_589_nm": 0.648, "abbe_number": null, "onset_of_direct_absorption_at_1_per_μm_eV": 1.75, "onset_above_band_gap_eV": 0.54, "onset_of_direct_absorption_at_10_per_μm_eV": 2.05, "direct_absorption_at_589_nm_per_μm": 11, "efficiency_of_an_ideal_solar_cell_0.5_μm_thick_by_direct_absorption_percent": 21.4}, "structure": {"cell": {"a": 6.482, "b": 6.604, "c": 6.205}, "sites": [["Sn", "2a", 0, 0, 0], ["V", "4l", 0, 0.5, 0.2509], ["W", "2d", 0, 0, 0.5], ["O", "4g", 0.3065, 0, 0], ["O", "4h", 0.2931, 0, 0.5], ["O", "8n", 0, 0.197, 0.269]], "relaxed_in": "r²SCAN+U (U = 1 eV on V and 3 eV on W)", "starting_structure": "a calculated one from the Alexandria database"}, "ground_state": {"method": "r²SCAN+U", "program": "dft", "energy_above_hull_meV_per_atom": 63, "magnetic_order": "antiferromagnetic"}, "notes_on_the_results": {"notes": ["Every transition is moved up by 0.80 eV, which makes the least direct gap 1.21 eV, as in HSE06. That is also its band gap.", "The transition across r²SCAN+U's least direct gap is weak: its Kane energy 2|p|²/m is 0.01 eV, as a mean over polarisations (0.00 along a, 0.04 along b and 0.00 along c). No transition at that point up to 3.0 eV higher has a mean Kane energy of 1 eV.", "Direct absorption that is under 1 per μm, but can still matter in a thick piece, begins at the least direct gap of 1.21 eV.", "Some polarisation reaches 1 per μm at 1.64 eV, and at 1.80 eV all of them do, a spread of 0.16 eV. By axis, it is first reached at 1.80 eV along a, 1.64 eV along b and 1.72 eV along c.", "Up to 8 eV, the mean ε₂, smoothed, has peaks of 3.9 at 2.3 eV, 1.5 at 3.3 eV and 6.6 at 5.4 eV.", "Light of 589 nm lies above the direct gap, so the index there is the real part of a complex one, which we haven't tested and which can change fast with the wavelength. The mean index doesn't rise from 656 nm to 486, where it is 2.92 and 2.12, so it has no Abbe number.", "Sunlight (AM1.5G) offers 39.5 mA/cm² above the band gap of 1.21 eV, of which a film 500 nm thick on a mirror, with no reflection at its front, absorbs 25.7. With only the radiative loss of a perfect absorber with that gap, a film's efficiency would be 21.4%. That is as uncertain as the absorption near the edge.", "The shift exceeds the gap that it corrects, so the strength of the absorption near the edge is uncertain. Where that absorption is strong, the index is uncertain too, even at long wavelengths. In a magnet one shift for all transitions is crude, and those within an ion's own shell, which colour many such crystals, are missing. If p, d or f levels of W form a band edge, spin–orbit coupling mixes them, which can brighten a weak or forbidden transition, though not one that parity forbids, and can shrink the spread between polarisations."]}, "run_times": {"this_property": ["HSE06 single point (24 atoms, 36 k-points, spin-polarised): 3.7 min on 16 vCPUs (AMD EPYC).", "r²SCAN+U single point with independent-particle optics, 2 runs (24 atoms, 320 k-points, spin-polarised): 50 s (1 k-point for the optics, 58 empty bands) and 44 min (93 empty bands) on 16 vCPUs (Intel Xeon).", "Together these used 13 vCPU-hours."]}}